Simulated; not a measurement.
{"formula": "TiNiP", "space_group": "P-62m", "property": "electric field gradients and quadrupole couplings", "method": {"name": "r²SCAN", "program": "our DFT code", "known_error": "In our tests on 74 crystals, none a known magnet or with a U, 83 quadrupole couplings lay typically 10% from the measured ones, but small ones can be far off, and in four salts with nearly degenerate d orbitals Fe's Mössbauer splittings were mostly 1.6 to 3 times too large."}, "notes": ["The gradients are for atoms at rest. Vzz is the tensor's principal value of largest size. A coupling is the size of eQVzz/h, for the isotope's tabulated quadrupole moment Q (Stone, IAEA, INDC(NDS)-0833, 2021). A site's number counts its element's sites in the structure's order.", "The gradient at Ni is less sure than the known error says. In our repeats of gradients over 0.3 × 10²¹ V/m² that passed our other checks, our DFT code's and VASP's sizes differed by over a quarter at 17 of 48 sites of Ni and 12 of 44 of Ir, against 4% of all others.", "The gradients are those of the magnetic state, whose order, uneven filling of the orbitals or slight distortion can give a site a gradient or an asymmetry that the structure's symmetry forbids. Where it makes a site's atoms differ, the largest is given. An NQR line leaves out the hyperfine field of that order, which would split it."], "caution": "Some of these results are doubtful; see the notes after them.", "values": {"sites": {"Ti": {"Vzz_1e21_V_per_m2": -1.94, "asymmetry": 0.02, "Vzz_axis": "at right angles to c (towards a neighbouring P)", "isotope": "49Ti", "quadrupole_coupling_size_MHz": 11.6, "highest_NQR_line_MHz": 2.48}, "Ni": {"Vzz_1e21_V_per_m2": 1.06, "asymmetry": 0.19, "isotope": "61Ni", "quadrupole_coupling_size_MHz": 4.16, "highest_NQR_line_MHz": 2.09}, "P1": {"Vzz_1e21_V_per_m2": 2.87, "asymmetry": 0.0}, "P2": {"Vzz_1e21_V_per_m2": -1.94, "asymmetry": 0.0}}}, "structure": {"cell": {"a": 5.984, "c": 3.592}, "sites": [["Ti", "3f", 0.4093, 0, 0], ["Ni", "3g", 0.7453, 0, 0.5], ["P", "1a", 0, 0, 0], ["P", "2d", "1/3", "2/3", 0.5]], "relaxed_in": "r²SCAN", "starting_structure": "a calculated one from the Alexandria database"}, "ground_state": {"method": "r²SCAN", "program": "our DFT code", "energy_above_hull_meV_per_atom": 40, "magnetic_order": "ferromagnetic"}, "notes_on_the_results": {"notes": ["Among the atoms of Ti, Vzz lies along 3 different directions.", "At Ni, P1 and P2, a coarser mesh of k-points may change the gradient by up to a quarter, or by 0.04 × 10²¹ V/m² where it is small.", "The remaining notes are on the crystal's structure and ground state.", "The crystal lies 40 meV per atom above another structure of this formula, one from the Materials Project in space group Pnma.", "DFT often gives a metal weak moments that the real one lacks, so this one's may not be real."]}, "run_times": {"this_property": ["Our DFT code, r²SCAN single point with electric field gradients, 2 runs (9 atoms, spin-polarised): 32 s (2,178 k-points) and 2.7 min (4,508 k-points) on 16 vCPUs."]}}